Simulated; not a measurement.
{"formula": "Nb3V(PO4)6", "space_group": "P1", "property": "magnetic ordering temperature, exchange couplings and magnons", "method": {"name": "r²SCAN+U (U = 1 eV on V) fit to collinear orders' energies, with a classical Monte Carlo", "program": "The DFT code and UppASD 6.0.2", "known_error": "On oxides and fluorides with a U it was mostly too low, and came within a quarter of the measured ordering temperature for 7 of 9 in our first test but only 1 of 11 in a second, where it gave 0.1 to 2 times the measured one, and it was far too high for a ferromagnetic iodide."}, "notes": ["These values belong to the calculated collinear order, which may well not be the real one, and another order would have others.", "The couplings are from the energies of collinear orders, with the relaxed crystal held. 14 runs were made, in cells of up to 68 atoms. The k-meshes have 12 points.", "The Curie–Weiss temperature is much rougher than an ordering temperature, and can have the wrong sign where couplings compete.", "A coupling's neighbours are the number of such pairs that an atom of its first site has, on average.", "With the same couplings, quantum spins S would have mean-field and Curie–Weiss temperatures (S + 1)/S times as large as these classical ones.", "With a U the couplings and magnons may still be too strong. Classical spins order too low, which can hide that in the temperature.", "The remaining notes are on the crystal's structure and ground state.", "In our tests on oxides, the gap in r²SCAN with a U missed measured ones by 0.5 eV on average, and was about as often too wide as too narrow.", "r²SCAN+U can choose the wrong magnetic order, or give one to a crystal that really has none.", "With a U, an order of the d orbitals can distort a crystal far more than it really does."], "caution": "Some of these results are doubtful; see the notes after them.", "structure": {"cell": {"a": 8.654, "b": 8.657, "c": 8.932, "alpha": 61.06, "beta": 61.07, "gamma": 60.02}, "sites": [["Nb", "1a", 0, 0, 0], ["Nb", "1a", 0.215, 0.2179, 0.3508], ["Nb", "1a", 0.7167, 0.7195, 0.8455], ["V", "1a", 0.5015, 0.5002, 0.4964], ["P", "1a", 0.1128, 0.3921, 0.6725], ["P", "1a", 0.3263, 0.8846, 0.1798], ["P", "1a", 0.3902, 0.8229, 0.6735], ["P", "1a", 0.6091, 0.3282, 0.1791], ["P", "1a", 0.821, 0.1144, 0.6724], ["P", "1a", 0.8832, 0.6093, 0.1812], ["O", "1a", 0.0587, 0.4291, 0.2041], ["O", "1a", 0.0677, 0.2272, 0.8414], ["O", "1a", 0.1197, 0.3668, 0.5096], ["O", "1a", 0.1433, 0.9394, 0.1466], ["O", "1a", 0.2291, 0.8602, 0.8458], ["O", "1a", 0.2893, 0.4035, 0.65], ["O", "1a", 0.3088, 0.0565, 0.2083], ["O", "1a", 0.3458, 0.7117, 0.3399], ["O", "1a", 0.3597, 0.0059, 0.5132], ["O", "1a", 0.4005, 0.6601, 0.6482], ["O", "1a", 0.4267, 0.3088, 0.2092], ["O", "1a", 0.4909, 0.8618, 0.0052], ["O", "1a", 0.572, 0.7884, 0.6977], ["O", "1a", 0.6063, 0.346, 0.3385], ["O", "1a", 0.6382, 0.4949, 0.0062], ["O", "1a", 0.6525, 0.2885, 0.6553], ["O", "1a", 0.7149, 0.5977, 0.346], ["O", "1a", 0.771, 0.1469, 0.1431], ["O", "1a", 0.7879, 0.9415, 0.6984], ["O", "1a", 0.8548, 0.6422, 0.0096], ["O", "1a", 0.8655, 0.0657, 0.8407], ["O", "1a", 0.9356, 0.773, 0.1461], ["O", "1a", 0.9408, 0.5717, 0.7011], ["O", "1a", 0.9996, 0.127, 0.5076]], "relaxed_in": "r²SCAN+U (U = 1 eV on V)", "starting_structure": "a calculated one from the Materials Project"}, "values": {"curie_temperature_K": 0.17, "mean_field_temperature_K": 0.23, "curie_weiss_temperature_K": 0.23, "model_keeps_the_order": true, "magnon_bandwidth_meV": 0.092, "mean_spins_with_what_they_induce_μB": {"V": 2.0}, "chief_couplings": [{"pair": "V–V", "distance_Å": 8.66, "neighbours": 6, "J_meV": 0.01}, {"pair": "V–V", "distance_Å": 8.94, "neighbours": 6, "J_meV": 0.0}]}, "ground_state": {"method": "r²SCAN+U", "program": "dft", "energy_above_hull_meV_per_atom": 0, "magnetic_order": "ferromagnetic", "kind_of_order_is_decided_in_this_method": false}, "notes_on_the_results": {"notes": ["They are fitted to E = −Σ J e·e over pairs of unit vectors, so a positive J favours parallel spins. There are 6 couplings, out to 8.9 Å, which take in those of longer bonds. The fit misses the energies by 0.00 meV per spin, where those energies span 0.05 meV per spin.", "All of one atom's couplings add up to: V +0.06 meV.", "In the model this order is stable against every small turn, so no spiral, canting or other order lies lower.", "The order's stiffness depends on distant couplings, which stand in for all longer ones, so the Monte Carlo's figure is rough.", "The magnons are from linear spin-wave theory without anisotropy, and the stiffness D of ħω = Dq² is 0.69 meV Å², the geometric mean of three principal values that run from 0.42 to 1.2. That is an exchange stiffness A of 0.00 pJ/m. But the long waves depend too much on distant couplings for that to be given as a value.", "The remaining notes are on the crystal's structure and ground state.", "The crystal's structure is within 0.1 Å of space group R3.", "The crystal's relaxation began in space group R3 with 34 atoms in the primitive cell, and didn't keep that symmetry.", "The magnetic order is undecided, since the lowest states are too close to rank with confidence. The spins lie 8.7 Å or more apart and hardly couple, so they would be paramagnetic at all but the lowest temperatures."]}, "run_times": {"this_property": ["r²SCAN+U single point, 14 runs (68 atoms, 12 k-points, spin-polarised): 40 to 64 s each on 16 vCPUs (AMD EPYC), summing to 12 min.", "UppASD, classical Heisenberg Monte Carlo temperature scan with the model's ground state and spin waves (1 spin and 6 couplings per cell, supercells of some thousands of spins): 21 s on 16 vCPUs (AMD EPYC).", "Together these used 3.4 vCPU-hours."]}}